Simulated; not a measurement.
{"material": "amorphous SiO₂/largely crystalline HfO₂ with an oxide layer of 50% Lu and 50% Tl", "family": "dipole layers between amorphous silica and largely crystalline hafnia", "design": {"dopant": "Tl", "codopant": "Lu", "share": 50}, "added_cations_1e14_per_cm2": {"Lu": 3.63, "Tl": 3.63}, "method": "Learned potentials made this structure. NEP89 quenched the two films, and PET-MAD relaxed them, and then, with every mass set to 25 u, melted the middle of the stack at 5000 K, held it at 3200 K for 4.5 ps, cooled it to 1400 K in 9 ps and then to 100 K, and relaxed it. r²SCAN at 500 eV (PAW, Γ point, dipole correction) then relaxed it for up to 12 steps, towards 0.12 eV/Å. Atoms tagged 0 stayed where the potentials put them, and those tagged 2 moved as one body. The undoped stacks' and crystalline oxides' values were calculated beforehand in the DFT code, with the same PAW files. A threshold shift is the vacuum step of a blank, which is the same stack with a layer of HfO₂, less this stack's.", "check_against_measurements": "This method missed its check: for six elements, differences between mean shifts were 0.32 V off, where 0.25 was allowed and predicting no change gives 0.44. That supports a large change's direction, and not its size. The other quantities are unchecked. No measured shift was compared for Lu. No measured shift was compared for Tl.", "limits": "There is no silicon channel, gate metal or fixed charge, and the layer was put at the interface by hand. The potentials have no explicit long-range electrostatics. PET-MAD's energies favour large dipoles more than r²SCAN's do, so it probably exaggerates differences between layers. The slab's free faces can set its gap. The melt's height is fixed by an assumed volume for each oxide, which the added thickness mostly repeats.", "note": "This is one small glass. Its step scatters from glass to glass by 0.6 to 1.2 V, depending on the layer, so only the mean of many is a prediction. A state's shares are as the DFT code divides it among the atoms, and another division would give other shares.", "zero_of_the_shifts": "The blank only adds HfO₂ to HfO₂, which should shift nothing, yet its vacuum step lies 0.26 ± 0.05 V from that of the stack with no layer, for an unknown cause. So the zero of these shifts is unsure by about that much, and those from the blank were mostly more negative than the measured ones.", "threshold_shift_of_all_cells_V": {"mean": -0.734, "standard_error": 0.084, "cells": 125, "mean_from_the_stack_with_no_layer": -0.454}, "r2SCAN": {"vacuum_step_hafnia_less_silica_eV": -1.887, "slab_gap_eV": 3.1, "highest_filled_state_shares": {"Si": 0.05, "O": 0.95, "Hf": 0.0, "Tl": 0.0, "Lu": 0.0}, "lowest_empty_state_shares": {"Si": 0.0, "O": 0.41, "Hf": 0.51, "Tl": 0.04, "Lu": 0.04}, "threshold_shift_V": 0.035, "largest_force_left_eV_per_angstrom": 0.077, "dopants": {"Lu": {"effective_coordination_number": 4.92, "oxygen_bond_angstrom": 2.182, "share_of_its_oxygens_on_Si": 0.32, "share_of_its_oxygens_on_Hf": 0.77}, "Tl": {"effective_coordination_number": 4.54, "oxygen_bond_angstrom": 2.77, "share_of_its_oxygens_on_Si": 0.62, "share_of_its_oxygens_on_Hf": 0.48}}, "Si_O_Si_bridges": 44, "oxygens_on_one_Si": 9, "O_O_bonds": 0}, "structure_from_the_learned_potentials": {"cell_angstrom": [10.5, 10.5, 29.0], "elements": "Si Si Si O O O O O Si O O O O O O O O O Si O Si O O O Si O O O O O Si O Si O O Si Si O Si Si Si O O O Si O O O Si O O Si O Si Si O O O O O O O O Si O O O Si Si O Si Si Hf O O Hf Hf O Hf O O O O O O Hf O Hf O Hf Hf O O Hf Hf O O O O Hf O O Hf O O O O Hf Hf Hf O Hf O O O O O Hf O O O O O Hf O Hf Hf O Hf O O O Hf O Hf O O O O O Hf O O O O O O O O Tl O Lu Tl Tl Lu Lu O Lu O Tl", "tags": "1010001100100101101101001010101101011000111101100110110100011001010110001221222122211212222212121222111211211122111121211121212211112222212111211111111111111111", "positions_angstrom": [[4.659, 9.056, 11.084], [5.356, 6.507, 5.878], [5.196, 2.51, 9.022], [4.18, 5.397, 5.717], [1.628, 4.806, 5.646], [1.114, 8.47, 7.812], [4.823, 4.058, 9.082], [5.996, 5.654, 12.736], [8.049, 5.33, 6.09], [6.78, 2.412, 8.543], [3.641, 1.391, 12.688], [6.089, 2.103, 6.026], [2.906, 4.525, 7.942], [2.14, 4.902, 14.962], [0.042, 10.028, 6.014], [8.303, 3.768, 11.934], [4.874, 7.952, 12.235], [6.75, 5.894, 5.285], [3.64, 5.368, 9.188], [10.19, 9.658, 15.11], [1.043, 8.726, 6.22], [5.528, 10.289, 11.632], [2.514, 9.02, 5.661], [9.442, 9.755, 8.346], [0.591, 1.874, 9.484], [4.476, 9.098, 7.564], [5.36, 8.485, 9.741], [7.927, 3.803, 6.599], [1.098, 9.909, 12.796], [8.487, 1.21, 6.795], [9.315, 3.909, 10.732], [1.719, 2.946, 9.892], [0.017, 8.71, 8.97], [0.195, 4.471, 11.409], [3.513, 2.834, 6.005], [3.05, 4.689, 13.634], [1.542, 9.866, 11.232], [0.571, 7.324, 5.56], [4.574, 1.642, 6.378], [4.758, 7.742, 8.398], [5.824, 5.229, 14.31], [6.202, 1.802, 13.036], [5.106, 2.006, 10.549], [4.487, 4.192, 14.324], [0.358, 5.767, 5.999], [9.651, 2.472, 9.991], [0.647, 8.781, 10.447], [5.62, 6.753, 7.461], [9.351, 6.058, 8.525], [2.441, 5.309, 10.33], [8.874, 4.954, 9.592], [4.083, 9.208, 5.984], [4.752, 6.008, 10.408], [1.727, 4.101, 11.039], [9.804, 0.37, 7.218], [9.568, 7.434, 9.284], [4.896, 7.964, 5.259], [0.142, 5.61, 7.62], [4.504, 1.344, 7.982], [3.096, 9.506, 10.998], [3.41, 6.059, 12.87], [0.369, 1.413, 7.922], [4.37, 0.25, 5.56], [4.746, 6.367, 11.947], [9.456, 5.36, 5.264], [9.226, 0.727, 13.104], [3.315, 7.041, 8.565], [0.017, 0.148, 13.852], [5.083, 1.323, 12.006], [8.207, 6.273, 7.411], [3.06, 4.377, 6.318], [7.349, 2.369, 7.007], [2.928, 1.053, 14.495], [9.853, 5.126, 23.685], [6.357, 7.933, 23.74], [7.961, 7.318, 19.12], [1.107, 9.084, 23.309], [9.855, 10.376, 23.686], [8.104, 3.834, 23.314], [7.848, 2.612, 18.432], [1.105, 7.615, 21.918], [1.104, 5.09, 21.727], [2.854, 5.127, 23.68], [3.202, 2.242, 15.977], [6.372, 6.424, 20.078], [2.855, 1.251, 22.21], [2.753, 6.137, 20.046], [8.107, 9.084, 23.313], [6.352, 2.684, 23.741], [6.354, 1.248, 22.215], [1.105, 3.835, 23.308], [8.103, 2.363, 21.927], [9.538, 6.361, 20.101], [2.856, 6.501, 22.21], [0.739, 5.567, 16.299], [4.614, 10.34, 21.728], [6.691, 8.972, 19.443], [2.856, 7.937, 23.736], [4.61, 5.091, 21.728], [4.606, 3.834, 23.311], [7.224, 4.484, 14.691], [3.991, 3.536, 18.818], [2.668, 7.615, 18.394], [8.106, 7.614, 21.924], [10.076, 3.723, 19.69], [3.761, 9.874, 14.904], [8.104, 5.087, 21.73], [4.683, 5.235, 19.609], [10.472, 8.518, 16.689], [1.425, 10.422, 19.689], [4.608, 7.615, 21.922], [9.853, 1.248, 22.213], [4.076, 6.101, 17.874], [9.885, 6.896, 15.722], [2.955, 1.046, 20.013], [6.222, 3.847, 20.027], [8.104, 10.338, 21.731], [7.862, 3.719, 16.559], [6.354, 5.125, 23.687], [10.04, 0.732, 20.015], [5.834, 3.608, 16.957], [9.839, 4.15, 16.235], [1.104, 10.34, 21.726], [8.181, 4.292, 19.755], [9.858, 7.936, 23.736], [4.816, 9.902, 19.439], [4.609, 9.084, 23.311], [1.103, 2.363, 21.919], [0.853, 5.188, 19.525], [2.917, 8.929, 19.934], [5.213, 0.633, 17.909], [1.66, 4.432, 17.784], [6.356, 6.498, 22.214], [4.606, 2.365, 21.921], [9.854, 6.499, 22.212], [6.356, 10.374, 23.689], [2.856, 10.377, 23.679], [6.262, 1.03, 20.132], [2.853, 2.687, 23.734], [4.279, 8.694, 17.779], [5.676, 2.436, 18.629], [1.3, 9.396, 17.97], [9.856, 2.686, 23.738], [0.67, 6.72, 18.159], [8.941, 8.807, 18.064], [2.39, 3.736, 12.506], [5.413, 6.469, 15.223], [7.995, 2.012, 15.652], [7.96, 5.5, 18.131], [8.808, 6.354, 13.11], [0.944, 1.314, 14.501], [3.718, 4.137, 16.688], [7.93, 0.287, 10.546], [0.604, 2.102, 17.152], [8.103, 0.178, 19.418], [4.084, 8.039, 15.744], [1.026, 0.67, 10.447], [8.032, 2.441, 13.55], [2.088, 7.484, 16.285], [6.501, 0.007, 15.715]]}, "structure_after_r2SCAN": {"cell_angstrom": [10.5, 10.5, 29.0], "elements": "Si Si Si O O O O O Si O O O O O O O O O Si O Si O O O Si O O O O O Si O Si O O Si Si O Si Si Si O O O Si O O O Si O O Si O Si Si O O O O O O O O Si O O O Si Si O Si Si Hf O O Hf Hf O Hf O O O O O O Hf O Hf O Hf Hf O O Hf Hf O O O O Hf O O Hf O O O O Hf Hf Hf O Hf O O O O O Hf O O O O O Hf O Hf Hf O Hf O O O Hf O Hf O O O O O Hf O O O O O O O O Tl O Lu Tl Tl Lu Lu O Lu O Tl", "tags": "1010001100100101101101001010101101011000111101100110110100011001010110001221222122211212222212121222111211211122111121211121212211112222212111211111111111111111", "positions_angstrom": [[4.71, 8.916, 11.11], [5.356, 6.507, 5.878], [5.19, 2.481, 9.029], [4.18, 5.397, 5.717], [1.628, 4.806, 5.646], [1.114, 8.47, 7.812], [4.783, 4.016, 9.13], [5.995, 5.407, 12.669], [8.049, 5.33, 6.09], [6.78, 2.412, 8.543], [3.689, 1.227, 12.726], [6.089, 2.103, 6.026], [2.906, 4.525, 7.942], [2.106, 4.424, 14.793], [0.042, 10.028, 6.014], [8.347, 3.708, 11.924], [4.944, 7.81, 12.27], [6.75, 5.894, 5.285], [3.621, 5.37, 9.184], [10.141, 9.189, 14.854], [1.043, 8.726, 6.22], [5.551, 10.162, 11.657], [2.514, 9.02, 5.661], [9.442, 9.755, 8.346], [0.635, 1.841, 9.471], [4.476, 9.098, 7.564], [5.416, 8.405, 9.747], [7.927, 3.803, 6.599], [1.251, 9.858, 12.766], [8.487, 1.21, 6.795], [9.355, 3.85, 10.72], [1.71, 2.989, 9.736], [0.017, 8.71, 8.97], [0.235, 4.396, 11.418], [3.513, 2.834, 6.005], [3.099, 4.428, 13.517], [1.634, 9.829, 11.178], [0.571, 7.324, 5.56], [4.574, 1.642, 6.378], [4.758, 7.742, 8.398], [5.872, 4.915, 14.232], [6.288, 1.727, 12.887], [5.045, 1.871, 10.512], [4.505, 3.914, 14.232], [0.358, 5.767, 5.999], [9.695, 2.382, 10.04], [0.626, 8.821, 10.445], [5.62, 6.753, 7.461], [9.351, 6.058, 8.525], [2.381, 5.364, 10.287], [8.934, 4.911, 9.581], [4.083, 9.208, 5.984], [4.704, 5.972, 10.423], [1.741, 4.081, 10.925], [9.804, 0.37, 7.218], [9.569, 7.432, 9.29], [4.896, 7.964, 5.259], [0.142, 5.61, 7.62], [4.504, 1.344, 7.982], [3.15, 9.341, 10.97], [3.452, 5.919, 12.963], [0.369, 1.413, 7.922], [4.37, 0.25, 5.56], [4.765, 6.23, 11.974], [9.456, 5.36, 5.264], [9.232, 0.411, 12.909], [3.315, 7.041, 8.565], [-0.036, -0.14, 13.763], [5.101, 1.21, 11.974], [8.207, 6.273, 7.411], [3.06, 4.377, 6.318], [7.349, 2.369, 7.007], [2.79, 0.595, 14.353], [9.728, 4.53, 23.447], [6.231, 7.337, 23.502], [7.851, 6.747, 18.863], [0.981, 8.488, 23.071], [9.73, 9.78, 23.448], [7.978, 3.238, 23.076], [7.731, 2.014, 18.246], [0.98, 7.019, 21.68], [0.978, 4.494, 21.489], [2.728, 4.531, 23.442], [3.18, 1.68, 15.867], [6.282, 5.809, 19.833], [2.73, 0.655, 21.972], [2.624, 5.564, 19.812], [7.982, 8.488, 23.075], [6.226, 2.088, 23.503], [6.229, 0.652, 21.978], [0.979, 3.239, 23.07], [7.977, 1.767, 21.689], [9.424, 5.808, 19.862], [2.73, 5.905, 21.972], [0.619, 5.014, 16.07], [4.488, 9.744, 21.49], [6.568, 8.377, 19.208], [2.73, 7.341, 23.498], [4.485, 4.495, 21.491], [4.48, 3.238, 23.073], [7.225, 4.107, 14.6], [3.864, 2.966, 18.601], [2.549, 7.064, 18.156], [7.98, 7.018, 21.686], [9.948, 3.176, 19.458], [3.672, 9.43, 14.706], [7.979, 4.491, 21.492], [4.561, 4.656, 19.384], [10.383, 7.988, 16.418], [1.298, 9.857, 19.452], [4.482, 7.019, 21.684], [9.727, 0.652, 21.975], [3.958, 5.548, 17.657], [9.806, 6.374, 15.44], [2.833, 0.472, 19.764], [6.089, 3.248, 19.811], [7.979, 9.742, 21.493], [7.766, 3.196, 16.41], [6.229, 4.529, 23.449], [9.897, 0.132, 19.792], [5.738, 3.083, 16.773], [9.746, 3.597, 15.989], [0.978, 9.744, 21.488], [8.04, 3.71, 19.551], [9.733, 7.34, 23.498], [4.717, 9.321, 19.179], [4.483, 8.488, 23.073], [0.977, 1.767, 21.681], [0.727, 4.636, 19.289], [2.798, 8.352, 19.702], [5.236, 0.028, 17.651], [1.533, 3.873, 17.557], [6.231, 5.902, 21.976], [4.48, 1.769, 21.683], [9.729, 5.903, 21.974], [6.23, 9.778, 23.451], [2.731, 9.781, 23.441], [6.122, 0.442, 19.904], [2.728, 2.091, 23.496], [4.132, 8.161, 17.518], [5.548, 1.857, 18.398], [1.172, 8.826, 17.748], [9.73, 2.09, 23.5], [0.542, 6.162, 17.903], [8.82, 8.228, 17.792], [2.537, 3.587, 12.271], [5.543, 6.166, 15.158], [7.928, 1.524, 15.452], [7.862, 4.909, 17.905], [8.736, 6.274, 12.977], [0.782, 1.018, 14.552], [3.618, 3.605, 16.489], [7.882, 0.147, 10.465], [0.482, 1.576, 17.07], [7.968, -0.375, 19.123], [3.943, 7.552, 15.462], [1.238, 0.687, 10.419], [8.153, 2.219, 13.43], [1.948, 6.981, 16.041], [6.445, -0.458, 15.321]]}, "run_times": ["melt and quench of 2 cells with the learned potential PET-MAD, 64 runs (160 atoms): 1,968 to 5,215 s each on 4 vCPUs (AMD EPYC, Intel Xeon).", "r²SCAN relaxation, 125 runs (160 atoms): 128 to 1,288 s each on 16 vCPUs (AMD EPYC, Intel Xeon).", "HSE06 single point, 4 runs (160 atoms): 514 to 918 s each on 16 vCPUs (AMD EPYC, Intel Xeon)."]}